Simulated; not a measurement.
{"formula": "CoPd12Pt3", "space_group": "P4/mmm", "property": "relaxed structure and formation energy", "method": {"name": "r²SCAN", "program": "dft", "known_error": "On magnetic metals in our tests, it missed measured formation enthalpies by 0.08 eV per atom and volumes by 2% on average. Its competing phases and elements may have used any of our builds. Put on one zero, their energies agreed within 0.13 meV per atom in nine of ten, but about one magnetic run in fifty ended in another state."}, "notes": ["A learned potential took the relaxation's first steps, and DFT finished it. No distortion of lower symmetry was looked for, except any that an order of spins or orbitals brings, so the crystal may be unstable against one.", "The values with spin–orbit coupling rest on a further run, with no atom moved and the spins started along c. All the others leave it out.", "The hull is built from a list of measured and predicted phases of these elements, in the same method. Most of those were relaxed by a learned potential and then loosely by DFT, which in a few left the potential's cell as it was.", "In our tests the cohesive energies of 22 transition metals missed by 0.4 eV per atom on average, and a compound carries its elements' errors in proportion.", "The states at the Fermi level are averaged over about 0.1 eV.", "A label such as Pd1 counts that element's sites, in the structure's order.", "The formation energy is relative to ferromagnetic fcc Co (lower in r²SCAN than its usual form), fcc Pd (ferromagnetic in r²SCAN, unlike the real metal; the moments lower that metal by about 10 meV per Pd atom) and fcc Pt.", "Our list of phases has no other structure of this formula, so none was compared.", "r²SCAN puts the magnetic metals Cr, Fe and Co too low in energy beside many of their compounds, so one that has been made can seem unstable, most of all where that element is among its competing phases. In our tests, the formation energies of CoSb, Co₂P, Zr₂Co, HfCo₂, FeGe, FeSi and Cr₃Si lay about 0.1 to 0.2 eV per atom above measured ones, but those of Pt's alloys with Cr or Fe (CrPt₃, FePt, FePt₃ and Fe₃Pt) lay about as far below.", "r²SCAN can give a metal moments that are too large, or that the real one lacks, and can choose the wrong order."], "values": {"formation_energy_eV_per_atom": -0.019, "energy_above_hull_meV_per_atom": 21, "cohesive_energy_eV_per_atom": 4.46, "band_gap_eV": 0.0, "states_at_fermi_level_per_eV_per_atom": 1.19, "unenhanced_sommerfeld_coefficient_mJ_per_K2_per_mol_of_atoms": 2.81, "density_g_per_cm3": 13.45, "volume_Å3_per_atom": 14.82, "magnetic_order": "ferromagnetic", "kind_of_order_is_decided_in_this_method": true, "net_moment_μB_per_formula_unit": 8.05, "formation_energy_with_spin_orbit_eV_per_atom": -0.023, "band_gap_with_spin_orbit_eV": 0.0, "states_at_fermi_level_with_spin_orbit_per_eV_per_atom": 1.25, "dimensions_of_bonding": 3, "is_polar": false, "nearest_neighbours_Å": {"Co–Pd": 2.69, "Pd–Pd": 2.69, "Pd–Pt": 2.76}, "neighbours": {"Co": "12 Pd (8 at 2.69 and 4 at 2.76 Å) [cuboctahedron]", "Pd1": "8 Pd at 2.69 Å and 4 Co at 2.76 Å [cuboctahedron]", "Pd2, Pd3 and Pd5": "4 Pt at 2.76 to 2.77 Å and 8 Pd at 2.76 to 2.78 Å [cuboctahedron]", "Pd4": "2 Co at 2.69 Å, 8 Pd (2 at 2.69, 4 at 2.76 and 2 at 2.78 Å) and 2 Pt at 2.79 Å [cuboctahedron]", "Pt1 and Pt2": "12 Pd at 2.76 to 2.79 Å [cuboctahedron]"}, "shortest_distances_of_other_pairs_Å": {"Co–Pt": 3.84, "Co–Co": 3.91, "Pt–Pt": 3.91}, "lowest_mixture_of_other_formulas": [{"formula": "Pd7Pt", "space_group": "Fm-3m", "share_of_atoms": 0.5, "formation_energy_eV_per_atom": -0.015, "structure_is_from": "Alexandria"}, {"formula": "CoPdPt2", "space_group": "P4/mmm", "share_of_atoms": 0.25, "formation_energy_eV_per_atom": -0.133, "structure_is_by_analogy": true}, {"formula": "Pd", "share_of_atoms": 0.25}], "energy_above_that_mixture_meV_per_atom": 21}, "structure": {"cell": {"a": 3.906, "c": 15.546}, "sites": [["Co", "1a", 0, 0, 0], ["Pd", "1c", 0.5, 0.5, 0], ["Pd", "1d", 0.5, 0.5, 0.5], ["Pd", "2h", 0.5, 0.5, 0.246], ["Pd", "4i", 0, 0.5, 0.1191], ["Pd", "4i", 0, 0.5, 0.3734], ["Pt", "1b", 0, 0, 0.5], ["Pt", "2g", 0, 0, 0.2471]], "relaxed_in": "r²SCAN", "before_relaxation": {"source": "a calculated one from the Alexandria database", "space_group": "P4/mmm", "cell": {"a": 3.928, "c": 15.74}, "sites": [["Co", "1a", 0, 0, 0], ["Pd", "1c", 0.5, 0.5, 0], ["Pd", "1d", 0.5, 0.5, 0.5], ["Pd", "2h", 0.5, 0.5, 0.2459], ["Pd", "4i", 0, 0.5, 0.1192], ["Pd", "4i", 0, 0.5, 0.3737], ["Pt", "1b", 0, 0, 0.5], ["Pt", "2g", 0, 0, 0.2478]]}}, "run_times": {"relaxation_and_ground_state": ["The learned potential PET-OMat, first guess at the structure, which DFT may not use (16 atoms): 8 s on 4 vCPUs (AMD EPYC).", "r²SCAN single point (16 atoms, 32 k-points, spin-polarised): 57 s on 4 vCPUs (Intel Xeon).", "r²SCAN relaxation, 6 runs (spin-polarised): from 48 s (32 atoms, 98 k-points, 4 steps) to 13 min (64 atoms, 169 k-points, 4 steps) on 16 vCPUs, summing to 32 min.", "r²SCAN single point, 3 runs (16 atoms, light settings): from 38 s (243 k-points) to 80 s (200 k-points, spin-polarised) on 4 vCPUs (Intel Xeon), summing to 2.8 min.", "r²SCAN single point, 13 runs (spin-polarised): from 9 s (16 atoms, 243 k-points, light settings) to 5.7 min (64 atoms, 81 k-points, light settings) on 16 vCPUs, summing to 17 min.", "r²SCAN single point with band energies (16 atoms, 864 k-points, bands at 111 k-points, spin-polarised): 2.2 min on 16 vCPUs (Intel Xeon).", "r²SCAN single point with density of states (16 atoms, 98 k-points, 784-point k-mesh for the density of states, spin-polarised): 54 s on 16 vCPUs (Intel Xeon).", "r²SCAN+SOC single point with density of states (16 atoms, 98 k-points, 784-point k-mesh for the density of states): 52 s on 16 vCPUs (AMD EPYC).", "Together these used 14 vCPU-hours."]}}